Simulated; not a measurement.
{"formula": "CaGe3", "space_group": "I4/mmm", "property": "Raman spectrum", "method": {"name": "harmonic modes at Γ, from force constants by perturbation theory in r²SCAN", "program": "The DFT code, with our own scripts for the modes and their symmetries", "known_error": "In our tests on 8 metals, half of 23 measured Raman lines were met within 2.1%, but three were 13 to 15% off."}, "notes": ["Only a few kinds of bond are examined in naming a mode's motion, so it may also stretch others.", "The lines' areas aren't calculated.", "The k-points can move a metal's low modes far: in our tests a denser mesh raised one by half in one metal, and made a large imaginary one real in another."], "caution": "Some of these results are doubtful; see the notes after them.", "values": {"lines_allowed_by_symmetry": 16, "strongest_line_cm-1": null, "strongest_line_percent_of_area": null, "strongest_line_efficiency_1e-9_per_cm_per_sr": null, "total_efficiency_1e-9_per_cm_per_sr": null, "lines": [{"frequency_cm-1": 54, "symmetry": "B2g", "kinetic_energy_and_motion": "Ge 100%"}, {"frequency_cm-1": 73, "symmetry": "Eg", "kinetic_energy_and_motion": "Ge 92%"}, {"frequency_cm-1": 85, "symmetry": "Eg", "kinetic_energy_and_motion": "Ge 92%"}, {"frequency_cm-1": 108, "symmetry": "Eg", "kinetic_energy_and_motion": "Ge 74%, Ca 26%"}, {"frequency_cm-1": 118, "symmetry": "B2g", "kinetic_energy_and_motion": "Ge 100%; stretches Ge–Ge"}, {"frequency_cm-1": 122, "symmetry": "A1g", "kinetic_energy_and_motion": "Ge 82%, Ca 18%; stretches Ge–Ge"}, {"frequency_cm-1": 126, "symmetry": "Eg", "kinetic_energy_and_motion": "Ca 61%, Ge 39%"}, {"frequency_cm-1": 136, "symmetry": "B1g", "kinetic_energy_and_motion": "Ge 88%; stretches Ge–Ge"}, {"frequency_cm-1": 143, "symmetry": "Eg", "kinetic_energy_and_motion": "Ge 77%, Ca 23%"}, {"frequency_cm-1": 150, "symmetry": "A1g", "kinetic_energy_and_motion": "Ge 83%, Ca 17%; stretches Ge–Ge"}, {"frequency_cm-1": 183, "symmetry": "B1g", "kinetic_energy_and_motion": "Ge 72%, Ca 28%"}, {"frequency_cm-1": 185, "symmetry": "Eg", "kinetic_energy_and_motion": "Ca 74%, Ge 26%"}, {"frequency_cm-1": 194, "symmetry": "A1g", "kinetic_energy_and_motion": "Ge 87%; stretches Ge–Ge"}, {"frequency_cm-1": 204, "symmetry": "B2g", "kinetic_energy_and_motion": "Ge 100%; stretches Ge–Ge"}, {"frequency_cm-1": 205, "symmetry": "A1g", "kinetic_energy_and_motion": "Ca 52%, Ge 48%"}, {"frequency_cm-1": 224, "symmetry": "B1g", "kinetic_energy_and_motion": "Ca 59%, Ge 41%"}], "optical_modes_by_where_symmetry_allows_them": {"Raman": "4A1g + 3B1g + 3B2g + 6Eg", "infrared": "4A2u + 6Eu", "neither Raman nor infrared": "A1u + 2A2g + 2B1u + 2B2u"}}, "structure": {"cell": {"a": 7.673, "c": 11.296}, "sites": [["Ca", "4d", 0, 0.5, 0.25], ["Ca", "4e", 0, 0, 0.1671], ["Ge", "8i", 0.3337, 0, 0], ["Ge", "16m", 0.1822, 0.1822, 0.3862]], "relaxed_in": "r²SCAN", "starting_structure": "a calculated one from the Materials Project"}, "ground_state": {"method": "r²SCAN", "program": "dft", "energy_above_hull_meV_per_atom": 164, "magnetic_order": "none"}, "notes_on_the_results": {"notes": ["In r²SCAN the crystal has no gap, so any laser would be in resonance.", "A separate calculation of its harmonic spectrum, by frozen waves, found no imaginary mode at its own wavevectors.", "The remaining notes are on the crystal's structure and ground state.", "Learned potentials relaxed some other structures of this formula and put them higher, and DFT didn't calculate them, so one may still be lower."]}, "run_times": {"this_property": ["r²SCAN DFPT Γ-point phonons with their ground state (16 atoms, 7×7×7 k-mesh): 28 min on 16 vCPUs (AMD EPYC)."]}}